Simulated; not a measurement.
{"formula": "NaCu(SO4)F", "space_group": "C2/c", "property": "magnetic ordering temperature, exchange couplings and magnons", "method": {"name": "r²SCAN+U (U = 3 eV on Cu) fit to collinear orders' energies, with a classical Monte Carlo", "program": "The DFT code and UppASD 6.0.2", "known_error": "Our tests had too few crystals with such spins to give its error."}, "notes": ["These values belong to the calculated collinear order, which may well not be the real one, and another order would have others.", "The couplings are from the energies of collinear orders, with the relaxed crystal held. 16 runs were made, in cells of up to 32 atoms. The k-meshes have 30 to 63 points.", "The magnons are from linear spin-wave theory without anisotropy.", "Without a U, this fit gave KCuF₃ five times its measured temperature, so with spins on Cu its temperatures may be far too high.", "The Curie–Weiss temperature is much rougher than an ordering temperature, and can have the wrong sign where couplings compete.", "A coupling's neighbours are the number of such pairs that an atom of its first site has, on average.", "With the same couplings, quantum spins S would have mean-field and Curie–Weiss temperatures (S + 1)/S times as large as these classical ones.", "With a U the couplings and magnons may still be too strong. Classical spins order too low, which can hide that in the temperature.", "The remaining notes are on the crystal's structure and ground state.", "In our tests on ten oxides and oxychlorides of divalent Cu, the gap in r²SCAN with a U missed measured ones by 0.4 eV on average, and was from 1.0 too narrow to 0.4 too wide.", "r²SCAN+U can choose the wrong magnetic order, or give one to a crystal that really has none."], "caution": "Some of these results are doubtful; see the notes after them.", "structure": {"cell": {"a": 6.757, "b": 8.529, "c": 6.852, "beta": 110.08}, "sites": [["Na", "4e", 0, 0.3495, 0.25], ["Cu", "4a", 0, 0, 0], ["S", "4e", 0, 0.6963, 0.25], ["O", "8f", 0.1139, 0.2009, 0.6452], ["O", "8f", 0.1511, 0.4031, 0.9063], ["F", "4e", 0, 0.0929, 0.25]], "relaxed_in": "r²SCAN+U (U = 3 eV on Cu)", "starting_structure": "a calculated one from the Materials Project"}, "values": {"neel_temperature_K": null, "mean_field_temperature_K": 64, "curie_weiss_temperature_K": -62, "model_keeps_the_order": true, "magnon_bandwidth_meV": 33, "fastest_magnon_speed_km_per_s": 17, "slowest_magnon_speed_km_per_s": 1.3, "mean_spins_with_what_they_induce_μB": {"Cu": 1.0}, "chief_couplings": [{"pair": "Cu–Cu", "distance_Å": 3.43, "neighbours": 2, "spins": "opposed", "J_meV": -8.1}, {"pair": "Cu–Cu", "distance_Å": 5.44, "neighbours": 2, "spins": "parallel", "J_meV": 0.05}, {"pair": "Cu–Cu", "distance_Å": 5.44, "neighbours": 2, "spins": "parallel", "J_meV": 0.02}, {"pair": "Cu–Cu", "distance_Å": 5.78, "neighbours": 4, "spins": "opposed", "J_meV": 0.0}, {"pair": "Cu–Cu", "distance_Å": 6.85, "neighbours": 2, "spins": "parallel", "J_meV": 0.03}]}, "ground_state": {"method": "r²SCAN+U", "program": "dft", "energy_above_hull_meV_per_atom": 0, "magnetic_order": "antiferromagnetic"}, "notes_on_the_results": {"notes": ["They are fitted to E = −Σ J e·e over pairs of unit vectors, so a positive J favours parallel spins. There are 7 couplings, out to 6.9 Å, which take in those of longer bonds. Of the couplings, 2 are too small to tell from none, and taken as none. The fit misses the energies by 0.00 meV per spin, where those energies span 16 meV per spin.", "All of one atom's couplings add up to: Cu +16.4 meV. In such a sum each counts as positive where it favours this order. In the model, parallel spins lie 16 meV per spin above this order, with the structure held.", "In the model this order is stable against every small turn, so no spiral, canting or other order lies lower.", "In a classical Monte Carlo (UppASD) it orders at 7.8 K, against 64 K in mean field. Its couplings of over a twentieth of the strongest join the spins only into chains. The Monte Carlo's figure then rests on what little holds the order together, and on the shape of the sample that was simulated, so it isn't given as a value. Whether and where the real crystal orders would also depend on quantum fluctuations and on the anisotropy, which is left out."]}, "run_times": {"this_property": ["r²SCAN+U single point, 15 runs (spin-polarised): from 10 s (16 atoms, 63 k-points) to 24 s (32 atoms, 36 k-points) on 16 vCPUs (AMD EPYC), summing to 4.2 min.", "r²SCAN+U single point (16 atoms, 63 k-points, spin-polarised): 21 s on 4 vCPUs (AMD EPYC).", "UppASD, classical Heisenberg Monte Carlo temperature scan with the model's ground state and spin waves (2 spins and 12 couplings per cell, supercells of some thousands of spins): 22 s on 16 vCPUs (AMD EPYC).", "Together these used 74 vCPU-minutes."]}}